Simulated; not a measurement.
{"series": "the O 1s line of O that is bonded to one Si and one Sn at an interface, from that of the rutile SnO₂ there, by the stack", "what_changes": "the stack, and the atom's own place and strain", "about": "These values are gathered from the members' own records, and the series may have further members that aren't given here. A pair of members is compared in the methods that have both. The methods disagree on it if two put it in opposite orders, each by more than any stated margin, and it's otherwise too close to tell if one is within that margin. Signs are counted likewise. A percentage is null where the mean size is within the margin. Agreement between methods doesn't show that they're right.", "quantities": [{"quantity": "its shift, in eV", "methods_and_checks": ["XPS binding energies by ΔSCF in VASP 6.6.1, with plane waves to 420 eV and PAW potentials, in the screened hybrid HSE06, the meta-GGA r²SCAN and the GGA PBEsol, each self-consistent. A binding energy is the total energy with one core electron taken from one atom, less the ground state's, with the atoms held. The valence electrons relax about the hole. The hole is spherical and has no spin, and the other core electrons are frozen, so there are no multiplets, spin–orbit splittings, satellites or widths. The structures were relaxed beforehand in our DFT code's HSE06. The runs have the one k-point (¼, ¼, ¼). The electron leaves the cell, and the hole's periodic images are removed by this study's own solution of Komsa and Pasquarello's model, with the layers' calculated optical permittivities. That leaves a lone hole at its nearest interface, with the thick layer on each side going on for ever, and with any layer of under 8.5 Å between them as it is. No layer has free carriers. Each binding energy is calculated as a difference from the same line in a gas, and put on an absolute scale by the measured O 1s at 539.9 eV in H₂O (as given in Huang, J. Chem. Theory Comput., 20, 7990, 2024). A shift uses no measured value. The valence edge of rutile SnO₂ is its bulk's, at the layer's middle in the clean stack, in each functional's own bands, and a crystal's includes spin–orbit coupling. Its distance from this cell's last filled level is our DFT code's, with r²SCAN's for PBEsol. A measurement from the Fermi level is higher by that level's height over the edge. Against measurements, this study's HSE06 values (r²SCAN's at metals) were off on average by 0.32 eV (28.4%) in 55 shifts of atoms at interfaces or defects (with the right sign in 50 of the 51 of 0.3 eV or more), 0.33 eV (12.1%) in 16 shifts between layers (with the right sign in 16 of the 16 of 0.3 eV or more) and 0.42 eV (42% of a typical shift of 1 eV) in 38 lines counted from another element's or from a metal's Fermi level. Our marks are 25% with nine right signs in ten for each of the first two groups, and 0.5 eV for the third. By those, the first misses. Without GeO₂'s values, whose miss led us to change Ge's PAW file, the first group was 0.29 eV (26.6%) off, and the first misses. 49 more measured values have no calculated one. A measured peak's assignment to a bonding is itself often inferred, and some were measured on another shell, as Ga's and Ge's 3d. Of the shifts in the first two groups, O's 12 were 0.50 eV (32.1%) off. As a test of the frozen core, HSE06's shifts between gas molecules were set against all-electron ΔSCF in PySCF: O 1s was, on average over 15 shifts, 0.02 eV (1%) off. Each value is one atom's, in one small model, and atoms of one bonding differ by a few tenths of an eV in a glass. The core is frozen but for the hole."], "members": [{"member": "O148 in a stack of amorphous SiO₂ on rutile SnO₂(101), at interface 2", "note": "In HSE06 the clean stack has filled states on O up to 0.5 eV over the crystal's valence edge, which can take a hole from a defect.", "HSE06": 0.98, "r²SCAN": 0.94, "PBEsol": 0.9}, {"member": "O267 in a stack of amorphous SiO₂ on rutile SnO₂(101), 0.6 Å into the amorphous SiO₂ from interface 1", "note": "In HSE06 the clean stack has filled states on O up to 0.5 eV over the crystal's valence edge, which can take a hole from a defect.", "HSE06": -0.24, "r²SCAN": -0.22, "PBEsol": -0.21}], "agreement": {"margin": 0.1, "all methods": {"on_each_member's_sign": {"agree": 2, "disagree": 0}, "on_each_pair's_order": {"agree": 1, "disagree": 0}}, "r²SCAN against HSE06": {"on_each_member's_sign": {"agree": 2, "disagree": 0}, "on_each_pair's_order": {"agree": 1, "disagree": 0}, "mean_difference": -0.01, "mean_absolute_difference_as_percent_of_the_mean_size": 4.9, "mean_absolute_difference_in_changes_between_members_as_percent_of_their_mean_size": 4.9}, "PBEsol against HSE06": {"on_each_member's_sign": {"agree": 2, "disagree": 0}, "on_each_pair's_order": {"agree": 1, "disagree": 0}, "mean_difference": -0.025, "mean_absolute_difference_as_percent_of_the_mean_size": 9.0, "mean_absolute_difference_in_changes_between_members_as_percent_of_their_mean_size": 9.0}}}]}